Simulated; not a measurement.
{"formula": "K2Cu2ThSe4", "space_group": "C2/m", "property": "refractive index and optical absorption", "method": {"name": "r²SCAN+rVV10 by independent particles, moved to HSE06's gap, without excitons, local fields, phonons or spin–orbit coupling", "program": "dft", "known_error": "In our tests on 54 crystals with direct gaps over 1.2 eV, it missed the refractive index measured below the gap by 3% on average, while Abbe numbers were about a quarter too high, and absorption near the edge was often only half the measured."}, "notes": ["The onsets share the error of HSE06's gap. In our tests on 80 compounds of Cu or Ag, HSE06 missed the measured gap by 0.35 eV on average, and was usually too narrow.", "The remaining notes are on the crystal's structure and ground state.", "r²SCAN+rVV10 puts Cu's and Ag's filled d levels too high, so such a compound's gap is typically 0.6 to 1.1 eV too narrow, and can close."], "caution": "Some of these results are doubtful; see the notes after them.", "values": {"refractive_index_at_long_wavelengths": 2.47, "electronic_permittivity": 6.11, "refractive_index_at_589_nm": 2.73, "refractive_index_at_589_nm_by_polarisation": {"perpendicular to the ab plane": 2.56, "along b": 2.74, "along a": 2.88}, "birefringence_at_long_wavelengths": 0.211, "birefringence_at_589_nm": 0.319, "abbe_number": null, "onset_of_direct_absorption_at_1_per_μm_eV": 2.19, "onset_above_band_gap_eV": 0.64, "onset_of_direct_absorption_at_10_per_μm_eV": 3.14, "direct_absorption_at_589_nm_per_μm": 0.7, "efficiency_of_an_ideal_solar_cell_0.5_μm_thick_by_direct_absorption_percent": 14.9}, "structure": {"cell": {"a": 14.96, "b": 4.127, "c": 7.835, "beta": 109.89}, "sites": [["K", "4i", 0.1371, 0, 0.564], ["Cu", "4i", 0.3181, 0, 0.0091], ["Th", "2a", 0, 0, 0], ["Se", "4i", 0.2041, 0, 0.1825], ["Se", "4i", 0.4775, 0, 0.2447]], "relaxed_in": "r²SCAN+rVV10", "starting_structure": "a calculated one, made by putting other elements into a structure from the Materials Project or the Crystallography Open Database and relaxing it with the learned potential PET-OMat"}, "ground_state": {"method": "r²SCAN+rVV10", "program": "dft", "energy_above_hull_meV_per_atom": 1, "magnetic_order": "none"}, "notes_on_the_results": {"notes": ["Every transition is moved up by 0.55 eV, which makes the least direct gap 1.55 eV, as in HSE06. That is also its band gap.", "The transition across r²SCAN+rVV10's least direct gap, at Γ, is weak: its Kane energy 2|p|²/m is 0.05 eV, as a mean over polarisations. The first transition at that point whose mean Kane energy is 1 eV or more lies 0.90 eV higher.", "Direct absorption that is under 1 per μm, but can still matter in a thick piece, begins at the least direct gap of 1.55 eV.", "Some polarisation reaches 1 per μm at 2.04 eV, and at 2.45 eV all of them do, a spread of 0.41 eV. The first polarisation lies at 9° from a and the last along b, 90° apart.", "Up to 9 eV, the mean ε₂, smoothed by 0.1 eV, has peaks of 7.4 at 4.0 eV, 7.4 at 6.5 eV and 7.1 at 7.4 eV.", "Light of 589 nm lies above the direct gap, so the index there is the real part of a complex one, which we haven't tested and which can change fast with the wavelength. The mean index rises by 0.2227 from 656 to 486 nm, for an Abbe number of 7.8, which doesn't count, since the crystal absorbs at or near those wavelengths.", "Sunlight (AM1.5G) offers 27.2 mA/cm² above the band gap of 1.55 eV, of which a film 500 nm thick on a mirror, with no reflection at its front, absorbs 13.1. With only the radiative loss of a perfect absorber with that gap, a film's efficiency would be 14.9%."]}, "run_times": {"this_property": ["HSE06 single point with band energies (9 atoms, 80 k-points, bands at 2 k-points): 24 s on 16 vCPUs (AMD EPYC).", "r²SCAN+rVV10 single point with independent-particle optics (9 atoms, 80 k-points, 120 bands, k·p interpolation between the k-points): 2.5 min on 4 vCPUs (Intel Xeon).", "r²SCAN+rVV10 single point with independent-particle optics (9 atoms, 80 k-points, 1 k-point for the optics, 27 empty bands): 42 s on 4 vCPUs (Intel Xeon).", "Together these used 19 vCPU-minutes."]}}